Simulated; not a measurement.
{"material": "amorphous LuTbO₃ on GaN", "family": "amorphous insulators on GaN and silicon carbide", "design": {"channel": "GaN", "host": "Tb", "guest": "Lu", "share": 0.5, "nitrogen": 0}, "what": "band alignment of amorphous LuTbO₃ on GaN(0001)", "method": "The line-up is the mean of 10 stacks in r²SCAN, and the insulator's edges are the median of 6 vibrating cells in dielectric-dependent PBE0. All were quenched with the learned potential PET-MAD. The channel's edges are HSE06's, with spin–orbit coupling. The code is our DFT code, but for the channel's lattice and spin–orbit shift and the permittivity, which are VASP's. The interfaces are abrupt, with no interlayer. A stack has a gap if r²SCAN gives it over 0.3 eV at its one k-point. The others are averaged in, and the barriers are unsound if they are the majority. The optical permittivity is from r²SCAN in VASP.", "check_against_measurements": {"summary": "Barriers for holes were compared with 18 photoemission values from three groups, mostly of simple oxides on GaN. A change of insulator within one group's values was 0.63 eV off, against 1.03 eV for predicting no change, but among the metal oxides alone it was hardly better than predicting no change. Barriers for electrons failed the same check (1.6 eV off, no better than no change), and oxynitrides, the interface's own dipole and the other properties are unchecked.", "properties": {"barrier for holes": {"bar": "missed, with an error in a change of 0.63 eV, where 0.5 was allowed and predicting no change gives 1.03", "least_change_taken_as_resolved": "0.65 eV"}}, "failed": {"barrier for electrons": "an error in a change of 1.63 eV, against a bar of 0.50 and 1.60 for predicting no change"}}, "known_limit": "Against 12 measured cases on GaN and SiC, ten of this method's conduction edges were within about 0.8 eV, as often high as low. MgO's was about 3 eV too low, and that of an oxide of Al and Ti 1.5 eV too high. So a change in the barrier for electrons between insulators was no better than predicting none. Where our DFT code holds a lanthanide's 4f shell in the core, it uses pslibrary's PAW files with an added f projector. That projector was set by agreement with VASP, so a repeat in VASP isn't wholly independent.", "caveats": ["The learned potential treated Tb as Y. DFT has Tb with its 4f shell in the core, so the edges leave out any 4f levels.", "By our own rule, a cell is partly crystallised if its cations' strongest Bragg peak is over half a perfect crystal's. Glassy ones have 0.15 to 0.4 of it, and some lie between.", "The hybrid's gaps of these glasses can miss those of real films by about 2 eV either way. Silica's is 9.9 eV against a measured 8.9 (Afanas'ev and Stesmans, 2000), and MgO's barriers on GaN are 2.3 eV for holes and 0.1 for electrons, against a measured 1.2 and 2.8 (Supardan and colleagues, 2019)."], "percent_of_stacks_with_a_gap": 100.0, "channel_gap_ev": 3.154, "values": {"electron_barrier_ev": 1.235, "hole_barrier_ev": 1.148, "insulator_gap_ev": 5.537, "density_g_cm3": 8.534, "optical_permittivity": 3.745}, "standard_errors_of_sampling": {"electron_barrier_ev": 0.146, "hole_barrier_ev": 0.12, "insulator_gap_ev": 0.104, "density_g_cm3": 0.073, "optical_permittivity": 0.031}, "partly_crystallised_but_counted_with_the_rest": {"stacks": "2 of 10", "cells_of_the_glass": "0 of 6"}, "definitions": "The barrier for holes is the channel's valence edge less the insulator's, and that for electrons is the insulator's conduction edge less the channel's. By our own rule, the glass's valence edge passes over one filled level for every 20 anions, which in oxides usually puts it 0.2 to 0.7 eV under the highest, and with nitrogen can put it further. Its conduction edge passes over up to as many empty levels that are spread over fewer than ten atoms.", "run_times": ["r²SCAN and HSE06 on the channel's crystal in our DFT code (4 atoms): 11 s on 16 vCPUs (Intel Xeon).", "melt, quench and vibrations of the glass with PET-MAD, 6 runs (100 atoms): 1,041 to 2,554 s each on 4 vCPUs (AMD EPYC).", "r²SCAN relaxation of the glass in our DFT code, 6 runs (100 atoms): 253 to 709 s each on 16 vCPUs (Intel Xeon).", "levels of the glass in our DFT code, once with HSE06 and twice with dielectric-dependent PBE0, 6 runs (100 atoms): 587 to 785 s each on 16 vCPUs (Intel Xeon).", "melt and quench of the insulator on the channel with PET-MAD, 10 runs (282 atoms): 692 to 1,531 s each on 16 vCPUs (AMD EPYC, Intel Xeon).", "r²SCAN relaxation of the stack in our DFT code, 10 runs (372 atoms): 395 to 1,055 s each on 16 vCPUs (Intel Xeon)."]}